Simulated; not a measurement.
{"formula": "TiFeRuSn", "space_group": "F-43m", "property": "refractive index and optical absorption", "method": {"name": "r²SCAN by independent particles, moved to HSE06's gap, without excitons, local fields, phonons or spin–orbit coupling", "program": "dft", "known_error": "We have no test on magnets, and in our tests on 54 other crystals with direct gaps over 1.2 eV, it missed the refractive index measured below the gap by 3% on average."}, "notes": ["HSE06 can open a false gap in a magnetic chalcogenide, pnictide or intermetallic compound of V, Cr, Fe, Co or Ni that is really a metal, or make a real gap far too wide: in one of our tests three times the measured one.", "The onsets share the error of HSE06's gap. In our tests on 44 magnetic insulators of 3d metals, HSE06 missed the measured gap, mostly an edge of absorption, by 0.7 eV on average, and was usually too wide.", "The remaining notes are on the crystal's structure and ground state.", "r²SCAN puts the magnetic metals Cr, Fe and Co too low in energy beside many of their compounds, so one that has been made can seem unstable, most of all where that element is among its competing phases.", "r²SCAN can choose the wrong magnetic order, or give one to a crystal that really has none."], "caution": "Some of these results are doubtful; see the notes after them.", "values": {"refractive_index_at_long_wavelengths": 6.02, "electronic_permittivity": 36.3, "refractive_index_at_589_nm": 4.21, "abbe_number": null, "onset_of_direct_absorption_at_1_per_μm_eV": 0.35, "onset_above_band_gap_eV": 0.27, "onset_of_direct_absorption_at_10_per_μm_eV": 0.99, "direct_absorption_at_589_nm_per_μm": 57, "efficiency_of_an_ideal_solar_cell_0.5_μm_thick_by_direct_absorption_percent": 0.1}, "structure": {"cell": {"a": 6.158}, "sites": [["Ti", "4a", 0, 0, 0], ["Fe", "4c", 0.25, 0.25, 0.25], ["Ru", "4d", 0.75, 0.75, 0.75], ["Sn", "4b", 0.5, 0.5, 0.5]], "relaxed_in": "r²SCAN", "starting_structure": "a calculated one from the Open Quantum Materials Database"}, "ground_state": {"method": "r²SCAN", "program": "dft", "energy_above_hull_meV_per_atom": 83, "magnetic_order": "antiferromagnetic"}, "notes_on_the_results": {"notes": ["Every transition is moved up by 0.17 eV, which makes the least direct gap 0.34 eV, as in HSE06. The band gap in HSE06 is 0.08 eV, and without phonons nothing is absorbed between the two.", "The transition across r²SCAN's least direct gap is weak: its Kane energy 2|p|²/m is 0.61 eV, as a mean over polarisations. Several states lie at each end, and the Kane energy is summed over those at one end. The first transition at that point whose mean Kane energy is 1 eV or more lies 2.85 eV higher.", "Up to 7 eV, the mean ε₂, smoothed, has peaks of 30 at 1.2 eV, 33 at 1.8 eV and 31 at 2.8 eV.", "Light of 589 nm lies above the direct gap, so the index there is the real part of a complex one, which we haven't tested and which can change fast with the wavelength. The mean index rises by 0.1793 from 656 to 486 nm, for an Abbe number of 17.8, which doesn't count, since the crystal absorbs at or near those wavelengths.", "Sunlight (AM1.5G) offers 69.0 mA/cm² above the band gap of 0.08 eV, of which a film 500 nm thick on a mirror, with no reflection at its front, absorbs 67.7 by direct transitions. With only the radiative loss of a perfect absorber with that gap, a film's efficiency would be 0.1%. That is as uncertain as the absorption near the edge.", "The shift exceeds the gap that it corrects, so the strength of the absorption near the edge is uncertain. Where that absorption is strong, the index is uncertain too, even at long wavelengths. In a magnet one shift for all transitions is crude, and those within an ion's own shell, which colour many such crystals, are missing. Its magnetic order, with its orbitals, has less symmetry than the given structure, and so adds to any difference between polarisations. Domains, or warmth, would average that part out.", "The order of its spins splits polarisations that the given structure makes alike, so the spread of the onsets is unsure, and the birefringence may owe something to that order.", "The remaining notes are on the crystal's structure and ground state.", "Calculated moments can open a gap as narrow as this crystal's in one that is really a metal, as r²SCAN's do in TaSe₂, though a real gap may also be wider."]}, "run_times": {"this_property": ["HSE06 single point with band energies, 2 runs (8 atoms, 64 k-points, spin-polarised): 40 s (bands at 4 k-points) and 44 s (bands at 3 k-points) on 16 vCPUs (AMD EPYC).", "HSE06 single point, with its SCF unconverged, 2 runs (8 atoms, 64 k-points, spin-polarised): 37 to 61 s each on 16 vCPUs (AMD EPYC).", "r²SCAN single point with independent-particle optics, 2 runs (8 atoms, 392 k-points, spin-polarised): 47 s (1 k-point for the optics, 40 empty bands) and 13 min (56 empty bands) on 4 vCPUs (AMD EPYC).", "Together these used 1.7 vCPU-hours."]}}